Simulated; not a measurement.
{"formula": "NaCo3(HAsO4)2(AsO4)", "space_group": "C2/c", "property": "magnetic ground state among collinear orders", "method": {"name": "r²SCAN+U (U = 2.3 eV on Co)", "program": "dft", "known_error": "On oxides and halides with a U in our tests, it told rightly whether a magnet has a net moment or is an antiferromagnet in 158 of 184, missed measured ordered moments by 0.3 μB on average, and gave an order to 10 of 11 that really have none. Its competing phases and elements may have used any of our builds. Put on one zero, their energies agreed within 0.13 meV per atom in nine of ten, but about one magnetic run in fifty ended in another state."}, "notes": ["The moments are spins alone, and a site's is that within a sphere whose radius is about 0.4 of its atom's shortest bond.", "A label such as Co1 counts that element's sites, in the structure's order.", "In our tests on oxides, the gap in r²SCAN with a U missed measured ones by 0.5 eV on average, and was about as often too wide as too narrow."], "caution": "Some of these results are doubtful; see the notes after them.", "structure": {"cell": {"a": 12.037, "b": 12.39, "c": 6.789, "beta": 113.03}, "sites": [["Na", "4e", 0, -0.0065, 0.25], ["Co", "4e", 0, 0.7166, 0.25], ["Co", "8f", 0.2062, 0.1617, 0.6151], ["H", "8f", 0.1145, 0.4941, 0.8068], ["As", "4e", 0, 0.3146, 0.25], ["As", "8f", 0.2173, 0.1145, 0.1117], ["O", "8f", 0.0341, 0.2379, 0.4745], ["O", "8f", 0.1167, 0.3973, 0.2726], ["O", "8f", 0.1316, 0.4087, 0.8377], ["O", "8f", 0.1461, 0.0037, 0.5957], ["O", "8f", 0.152, 0.1773, 0.8737], ["O", "8f", 0.2124, 0.1878, 0.3152]], "relaxed_in": "r²SCAN+U (U = 2.3 eV on Co)", "starting_structure": "a calculated one from the Materials Project"}, "values": {"magnetic_order": "antiferromagnetic", "kind_of_order_is_decided_in_this_method": true, "net_moment_μB_per_formula_unit": 0.0, "site_moments_μB": {"Co1": [2.66, -2.66], "Co2": [2.62, -2.62], "O6": [0.05, -0.05]}, "list_of_orders": [{"order": "the ground state's order (spins opposed in none of the Co2–Co2 pairs at 3.10 Å, all of the Co1–Co2 pairs at 3.32 Å, none at 4.43 Å and all of the Co1–Co1 pairs at 5.70 Å)", "energy_meV_per_magnetic_atom": -5.1}, {"order": "spins opposed in none of the Co2–Co2 pairs at 3.10 Å, all of the Co1–Co2 pairs at 3.32 Å, all at 4.43 Å and none of the Co1–Co1 pairs at 5.70 Å", "energy_meV_per_magnetic_atom": -3.9}, {"order": "spins opposed in none of the Co2–Co2 pairs at 3.10 Å, half of the Co1–Co2 pairs at 3.32 Å, half at 4.43 Å and all of the Co1–Co1 pairs at 5.70 Å", "energy_meV_per_magnetic_atom": -3.5}, {"order": "spins opposed in all of the Co2–Co2 pairs at 3.10 Å, all of the Co1–Co2 pairs at 3.32 Å, none at 4.43 Å and all of the Co1–Co1 pairs at 5.70 Å", "energy_meV_per_magnetic_atom": -2.2}, {"order": "parallel spins", "energy_meV_per_magnetic_atom": 0}]}, "ground_state": {"method": "r²SCAN+U", "program": "dft", "energy_above_hull_meV_per_atom": 0}, "notes_on_the_results": {"notes": ["By their coarse meshes of k-points, the list's energies can be several meV off.", "Spins are parallel out to 3.10 Å, and opposed in all of the Co1–Co2 pairs at 3.32 Å and in none at 4.43 Å.", "This is the lowest state found from 20 collinear starts. The list's distances and energies, per Co, are from rougher runs with fewer k-points, on the structure relaxed from parallel spins. With the full k-points, and relaxed only where that promised a gain, this state lies 5.1 meV per Co below parallel spins. Relaxing this order promised next to no gain, so its structure is the one to which the parallel start relaxed. The list leaves out further states, from −3.3 up.", "The electrons with a U may settle in several states, and this is the lowest that a search found in this cell."]}}